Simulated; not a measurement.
{"formula": "C7H6O4", "space_group": "P-1", "property": "effective masses", "method": {"name": "r²SCAN+rVV10 without spin–orbit coupling or phonons, as the bare bands' conductivity masses, averaged over each edge's carriers at 300 K", "program": "The DFT code and BoltzTraP2 26.3.1"}, "notes": ["A carrier's mass is the harmonic mean over directions.", "The distance to the next band is the least at one k-point, among the states within 0.1 eV of the edge.", "A density-of-states mass gives the effective density of states at 300 K, and can lie under the conductivity mass where a band isn't parabolic.", "Coordinates of k are in the reciprocal axes of the conventional cell.", "The remaining notes are on the crystal's structure and ground state.", "In a crystal of molecules, the gap in r²SCAN+rVV10 was typically 35 to 45% narrower than by G₀W₀ in our tests."], "caution": "Some of these results are doubtful; see the notes after them.", "values": {"electron_mass_mₑ": 2.7, "electron_masses_by_direction_mₑ": {"at 20° from [11−1]": 1.5, "at 14° from [1−10]": 3.5, "at 17° from c": 6.8}, "electron_density_of_states_mass_mₑ": 2.8, "effective_density_of_conduction_states_at_300_K_per_cm3": 1.2e+20, "conduction_bottom_at": "zone-boundary point k = (0.5, 0, 0.5)", "distance_to_the_next_conduction_band_eV": 0.14, "hole_mass_mₑ": 5.0, "hole_masses_by_direction_mₑ": {"at 13° from [011]": 3.3, "at 8° from [01−1]": 4.3, "at 10° from the normal to the bc plane": 15}, "hole_density_of_states_mass_mₑ": 4.5, "effective_density_of_valence_states_at_300_K_per_cm3": 2.4e+20, "valence_top_at": "zone-boundary point k = (0.5, 0, 0.5)", "distance_to_the_next_valence_band_eV": 0.07}, "structure": {"cell": {"a": 8.225, "b": 9.299, "c": 9.778, "alpha": 67.27, "beta": 68.44, "gamma": 65.69}, "sites": [["C", "2i", 0.0147, 0.1972, 0.4669], ["C", "2i", 0.045, 0.6354, 0.6092], ["C", "2i", 0.0458, 0.1473, 0.0784], ["C", "2i", 0.0717, 0.46, 0.3424], ["C", "2i", 0.1313, 0.2616, 0.0433], ["C", "2i", 0.1279, 0.9829, 0.1487], ["C", "2i", 0.1869, 0.1252, 0.4961], ["C", "2i", 0.2278, 0.5561, 0.6389], ["C", "2i", 0.247, 0.3842, 0.3711], ["C", "2i", 0.2935, 0.934, 0.1855], ["C", "2i", 0.2995, 0.2145, 0.0795], ["C", "2i", 0.3035, 0.2192, 0.4482], ["C", "2i", 0.3807, 0.0492, 0.1535], ["C", "2i", 0.391, 0.3347, 0.0419], ["H", "2i", 0.0788, 0.8726, 0.495], ["H", "2i", 0.084, 0.8153, 0.9498], ["H", "2i", 0.1039, 0.3444, 0.7332], ["H", "2i", 0.0707, 0.3885, -0.0139], ["H", "2i", 0.0647, 0.89, 0.1765], ["H", "2i", 0.2311, -0.0038, 0.5574], ["H", "2i", 0.3056, 0.5927, 0.2907], ["H", "2i", 0.3708, 0.564, 0.96], ["H", "2i", 0.4406, 0.5952, 0.6343], ["H", "2i", 0.4382, 0.1655, 0.4721], ["H", "2i", 0.4155, 0.9127, 0.8407], ["H", "2i", 0.491, 0.746, 0.2678], ["O", "2i", 0.0265, 0.6209, 0.2692], ["O", "2i", 0.2907, 0.4049, 0.6898], ["O", "2i", 0.303, 0.4869, 0.9782], ["O", "2i", 0.3199, 0.6566, 0.6072], ["O", "2i", 0.3638, 0.4735, 0.3215], ["O", "2i", 0.369, 0.773, 0.2532], ["O", "2i", 0.4614, 0.007, 0.8037], ["O", "2i", 0.4565, 0.7043, 0.9315]], "relaxed_in": "r²SCAN+rVV10", "starting_structure": "a measured one from the Crystallography Open Database"}, "ground_state": {"method": "r²SCAN+rVV10", "program": "dft", "energy_above_hull_meV_per_atom": 173, "magnetic_order": "none"}, "notes_on_the_results": {"notes": ["The remaining notes are on the crystal's structure and ground state.", "Its volume ends 8% smaller than in the measured structure from which it began. The calculation leaves out thermal and zero-point expansion."], "on_the_method": {"known_error": "We have no test on crystals of molecules or on bands as narrow as its holes', whose masses depend strongly on the functional, and whose real carriers often hop as small polarons."}}, "run_times": {"this_property": ["r²SCAN+rVV10 single point with band energies, 5 runs (68 atoms, 3×3×3 k-mesh): from 14 s (bands at 51 k-points) to 39 s (bands at 320 k-points) on 16 vCPUs (AMD EPYC), summing to 2.4 min.", "BoltzTraP2, band interpolation and Boltzmann transport (68 atoms, 8 bands, 403 irreducible k-points): 4 s on 4 vCPUs (AMD EPYC).", "Together these used 39 vCPU-minutes."]}}